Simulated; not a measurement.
{"property": "migration barrier of a dopant or an impurity", "host": "GeO2", "host_structure": "α-quartz", "guest": "N", "defect": "interstitial N", "charge": -1, "unpaired_electrons": 0, "choice_of_charge": "A rough first look in r²SCAN tried the charges +3, +1, −1 and −3, and set aside −3, for which it had no lowest form that held its carriers. This one was taken as the lowest of the rest over part of the gap. It needn't be the stable one at a given Fermi level.", "definition": "The highest point of the lowest path that was found on which the guest can travel without end in at least one direction, counted from the defect's lowest form (a form is a relaxed local minimum), at a fixed charge and spin. As for diffusion in equilibrium, the path needn't pass through that form, though a guest that starts there has to get out of it first. The guest may take a host atom's site while that atom stays beside it (within 3.3 Å for the lowest form, unless the path has a lower one, and about 4.7 Å on the way, or 0.3 Å more in the larger cell). It leaves out the energy to form the defect, and any trapping at others.", "method": "Plane-wave PAW DFT in our DFT code, on the host's r²SCAN lattice, with the supercell fixed and all atoms free. Forms were relaxed from many starts and joined by climbing-image elastic bands, in r²SCAN at 420 eV, in 72 sites with one mean-value k-point. The search then went on from its low forms and hops in 243 sites with the Γ point. In all it took 166 relaxations and 118 bands in r²SCAN. r²SCAN's barrier is from single points on the deciding structures, at 520 eV with one mean-value k-point. HSE06's adds to each of those the change from r²SCAN to HSE06 in the 72-site cell, where both relaxed the forms and the bands. HSE06 had no search of its own. The barrier has no spin polarisation. Single points at 420 eV, with the searches' k-points, then tested the lowest form and the highest saddle against r²SCAN's triplet and, if that lay under 2.5 eV above, against a start with opposite spins. Warnings about magnetism can come from those. A charged cell has a uniform background, and no correction, which would nearly cancel in a barrier. There is no zero-point, thermal, spin–orbit or added dispersion term.", "known_errors": "Against measured barriers of interstitials, r²SCAN missed 13 in covalent semiconductors, mostly silicon, by 0.11 eV on average (at worst 0.75 too low); 5 of H, Li and He in TiO₂, SnO₂ and In₂O₃ by 0.42 eV on average (at worst 1.15 too low); and 10 loosely measured ones, most in nitrides, by 0.43 eV on average (at worst 1.15 too low). HSE06 did about as well. None was of a halogen or in HfO₂, ZrO₂ or Al₂O₃, and a measured barrier can include trapping or be along a harder direction. The search can miss a lower form or path. A second one, with other random starts and twice the effort, moved 3 of 97 barriers by over 0.1 eV. VASP, on the same structures, came within 0.02 eV of 18 r²SCAN barriers of closed-shell defects in hosts with a gap, on average, and 0.11 at worst.", "migration_barrier_eV": {"r2SCAN": 1.76, "HSE06": 1.88}, "r2SCAN_barrier_is_for_travel": "in all three dimensions", "directions": {"about": "These are r²SCAN's as relaxed, and those by extent count from form A. Directions and planes are in the conventional cell, and stand for their equivalents, which together may span more dimensions than one path does. All but the lowest had a lighter search, and so are upper bounds.", "r2SCAN_barriers_by_extent_of_travel_eV": {"in all three dimensions": 1.76}}, "path": {"about": "Structures and energies here are r²SCAN's as relaxed, before the final single points, and energies count from form A. A letter stands for all of a form's copies by symmetry, and a hop may be taken either way. Up to five of the lowest forms are listed, with those on the path. Other atoms than those named may lie well off their sites.", "forms": {"A": {"r2SCAN_energy_eV": 0.0, "is": "N on a site of O, with a displaced O atom 1.4 Å from it. Nearest to the guest are 1 O at 1.43 Å and 2 Ge at 1.82 Å."}, "B": {"r2SCAN_energy_eV": 0.08, "is": "N on a site of O, with a displaced O atom 1.4 Å from it. Nearest to the guest are 1 O at 1.43 Å and 2 Ge at 1.80 Å."}, "C": {"r2SCAN_energy_eV": 0.11, "is": "N on a site of O, with a displaced O atom 1.4 Å from it. Nearest to the guest are 1 O at 1.44 Å and 2 Ge at 1.83 Å."}, "D": {"r2SCAN_energy_eV": 0.75, "is": "N between the sites. Nearest to the guest are 1 O at 1.45 Å and 2 Ge at 1.80 to 1.99 Å."}, "E": {"r2SCAN_energy_eV": 0.77, "is": "N 0.5 Å from a site of O, with a displaced O atom 1.5 Å from it. Nearest to the guest are 1 O at 1.46 Å and 2 Ge at 1.85 to 1.86 Å."}, "F": {"r2SCAN_energy_eV": 1.3, "is": "N 1.0 Å from a site of O. Nearest to the guest are 1 O at 1.43 Å, 1 Ge at 1.82 Å and 1 Ge at 2.07 Å."}, "G": {"r2SCAN_energy_eV": 1.44, "is": "N 0.9 Å from a site of O, with a displaced O atom 1.4 Å from it. Nearest to the guest are 1 O at 1.45 Å and 1 Ge at 1.84 Å."}}, "hops": [{"hop": 1, "between": ["A", "G"], "largest_moves": "N by 2.2 Å, O by 1.2 Å and O by 1.0 Å", "r2SCAN_energies_along_it_eV": [0.0, 0.0, 0.76, 0.87, 0.87, 1.0, 1.63, 1.76, 1.6, 1.44], "is_the_highest": true}, {"hop": 2, "between": ["G", "F"], "largest_moves": "Ge by 0.6 Å, Ge by 0.6 Å, N by 0.6 Å and Ge by 0.5 Å", "r2SCAN_energies_along_it_eV": [1.44, 1.52, 1.45, 1.34, 1.3]}, {"hop": 3, "between": ["D", "F"], "largest_moves": "O by 1.3 Å and N by 0.5 Å", "r2SCAN_energies_along_it_eV": [0.75, 0.82, 1.07, 1.39, 1.3]}, {"hop": 4, "between": ["D", "A"], "largest_moves": "N by 0.9 Å and O by 0.9 Å", "r2SCAN_energies_along_it_eV": [0.75, 0.98, 0.76, 0.26, 0.0]}], "a_sequence_of_hops_that_repeats": [1, 2, 3, 4], "at_the_highest_saddle": "Nearest to the guest are 1 O at 1.61 Å and 2 Ge at 2.04 to 2.06 Å."}, "r2SCAN_as_relaxed_by_sites_in_the_supercell_eV": {"72": 1.71, "243": 1.76, "72, for the larger cell's form and saddle": 1.72}, "structures": {"about": "The cells are the host's r²SCAN ones. The atoms are those within 4.5 Å of the guest, in Å from it, as r²SCAN relaxed them. The saddle needn't lie beside the lowest form.", "space_group": "P3_121 (152)", "conventional_cell_ang": [[4.986, 0.0, 0.0], [-2.493, 4.318, 0.0], [0.0, 0.0, 5.677]], "supercell_ang": [[-7.48, 12.955, 0.0], [-7.48, -12.955, 0.0], [0.0, 8.637, 17.032]], "lowest_form": ["N 0.00 0.00 0.00", "O 0.40 1.33 0.30", "Ge -1.77 -0.21 0.37", "Ge 0.81 -0.55 -1.53", "O 0.45 0.44 2.72", "O 2.51 -0.70 -1.14", "Ge 1.40 1.69 1.90", "O -2.58 -0.87 -1.05", "O -2.47 1.33 0.82", "O 0.20 -2.11 -2.07", "O -2.04 -1.31 1.72", "O 0.61 0.49 -2.95", "O 0.06 -2.96 0.84", "Ge 3.32 -0.12 0.31", "O 2.93 1.42 0.98", "Ge -0.93 -2.55 2.23", "O 3.05 -1.27 1.61", "O 0.70 3.33 1.75", "O -2.34 2.21 -2.10", "O -0.09 3.69 -1.16", "O 2.62 2.23 -2.11", "Ge 0.69 -0.59 4.08", "O 0.06 -2.16 3.62", "Ge 1.62 1.80 -3.47", "Ge -0.82 -2.49 -3.43", "Ge 0.74 4.25 0.28", "Ge -3.45 1.76 2.20", "Ge -1.76 3.78 -1.60"], "highest_saddle": ["N 0.00 0.00 0.00", "O 1.54 0.48 0.09", "Ge 1.08 -0.47 1.66", "Ge -1.06 0.10 -1.76", "Ge -0.36 -2.13 -0.13", "O -1.77 -1.30 -0.86", "O 0.64 -2.15 1.38", "O 0.50 0.46 -2.57", "O -1.87 1.66 -1.51", "O 0.70 -2.57 -1.49", "O 0.37 0.39 3.03", "Ge 2.27 2.06 -0.29", "O -2.12 -0.57 2.26", "O -1.91 2.49 1.28", "Ge -2.85 2.07 -0.14", "O 1.12 3.28 -0.76", "O 2.77 -0.58 2.22", "Ge -1.26 0.14 3.60", "O -1.30 -3.62 0.29", "O -1.87 -0.37 -3.36", "O 3.71 -0.93 -0.75", "O -3.92 0.79 0.38", "O 3.35 1.72 -1.61", "Ge 1.27 -0.25 -3.93", "O 3.11 2.46 1.18", "Ge -3.76 -0.31 1.72", "Ge 3.85 0.12 -2.13", "O 0.41 3.79 2.24"]}, "warnings_in_any_run_including_those_set_aside": {"cutoff_below_recommended": "The cutoff of 420 eV is below the recommended 500 eV.", "barrier_in_doubt": "The path is highest at an end point, so it has no barrier, to the accuracy of force_tolerance.", "neb_end_point": "The last end point is at least 0.283 eV higher than another geometry on the same side of the energy maximum, so the barrier from this end point is underestimated.", "lost_moment": "An atom or the cell lost its initial magnetic moment."}, "run_times": ["a first look at one charge, with several r²SCAN relaxations side by side, in our DFT code (73 atoms): 235 s on 16 vCPUs (AMD EPYC).", "a stretch of the search, which is many r²SCAN relaxations and elastic bands, in our DFT code, 4 runs (73 to 244 atoms): 2,132 to 6,308 s each on 16 vCPUs (AMD EPYC).", "r²SCAN single point, in our DFT code, 2 runs (73 atoms): 19 to 31 s each on 16 vCPUs (AMD EPYC).", "r²SCAN single point, at the higher cutoff and on the finer mesh, in our DFT code, 4 runs (244 atoms): 62 to 79 s each on 16 vCPUs (AMD EPYC).", "relaxations in r²SCAN and then in HSE06, in our DFT code, 3 runs (73 atoms): 65 to 84 s each on 16 vCPUs (AMD EPYC).", "elastic bands in r²SCAN and then in HSE06, with their ends' relaxations, in our DFT code (73 atoms): 573 s on 16 vCPUs (AMD EPYC).", "HSE06 single point, in our DFT code (73 atoms): 46 s on 16 vCPUs (AMD EPYC).", "r²SCAN single points that test a closed shell against spin-polarised states, in our DFT code, 3 runs (73 to 244 atoms): 45 to 197 s each on 16 vCPUs (AMD EPYC)."]}